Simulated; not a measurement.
{"formula": "BiRhSe", "space_group": "P2_13", "property": "point defect", "of": {"defect": "Cl on Se's site"}, "method": {"name": "HSE06 supercell at one k-point, with the atoms held where r²SCAN left them after a search in PBEsol, and corrected for its size", "program": "VASP 6.6.1, with our DFT code for the band gap and the permittivities, and pydefect 0.10.1 for the correction", "known_error": "Twenty donors' levels were 0.13 eV from measured ones on average, but the eight deeper than 0.1 eV were 0.3 off and the worst 1.2."}, "notes": ["Charges from +1 to −1 were calculated, in a supercell of 48 atoms whose images lie 11.0 Å apart. There, at one k-point, VASP relaxed eight defect structures with PBEsol, and then, with r²SCAN, the best at each charge that the defect held. A relaxation stops, often at its first step in the second functional, once it is predicted to gain under 4 meV more in the first or 8 meV in the second, and that gain is counted. One that runs out of steps may have up to 50 meV left. The size correction (after Kumagai and Oba) uses a static permittivity of 35.", "This method can miss carriers that trap themselves on low-spin Co in its oxides, so it may miss one on Rh here, and a shallow level may in truth be deep.", "A DX centre isn't ruled out, since the search has missed that deep state of charge −1 in other such donors. Only the nearest neighbours are listed, so longer bonds may be left out.", "A shallow level's depth isn't the hybrid's own, since the model takes its mass and permittivity from the study in r²SCAN.", "The remaining notes are on the crystal's structure and ground state.", "The ground state's two gaps alone don't show whether spin–orbit coupling has inverted the bands.", "Without spin–orbit coupling, the gap in r²SCAN of a compound of Pb, Bi or Po can be far wider than the real one, as it is in PbTe and Bi₂Te₃.", "With spin–orbit coupling a gap in r²SCAN is usually too narrow, unless the bands are inverted, so it needn't be nearer the real one than the gap without."], "caution": "Some of these results are doubtful; see the notes after them.", "structure": {"cell": {"a": 6.34}, "sites": [["Bi", "4a", 0.3709, 0.3709, 0.3709], ["Rh", "4a", 0.0127, 0.0127, 0.0127], ["Se", "4a", 0.6219, 0.6219, 0.6219]], "relaxed_in": "r²SCAN", "starting_structure": "a calculated one from the Materials Project"}, "values": {"host_band_gap_eV": 0.7, "stable_charges": [1, 0], "further_charges_may_be_stable": true, "transition_levels": [{"charges": "+1/0", "above_valence_band_eV": 0.68, "below_conduction_band_eV": 0.02, "kind": "shallow donor"}]}, "ground_state": {"method": "r²SCAN", "program": "our DFT code", "energy_above_hull_meV_per_atom": 0, "magnetic_order": "none"}, "notes_on_the_results": {"notes": ["VASP then ran HSE06 on two of the defect's structures and on the perfect cell, with the atoms held. Those are the states that were stable in r²SCAN or might become so, and the hybrid hasn't tested any other charge. The valence-band top is the perfect cell's highest level, moved by r²SCAN's step from its k-point to the true top, and the gap of 0.7 eV is HSE06's by our DFT code. These values leave out spin–orbit coupling, which narrows the ground state's gap by 0.11 eV.", "As the Fermi level rises through the gap, the defect's charge goes from +1 to 0. (+1/0) is shallow: no deeper state of its electron was found, and a hydrogen-like model with a calculated band mass of 2.1 free-electron masses binds it by roughly 0.023 eV. No negative state was found to be stable in the gap.", "Counting from the valence-band top, the study from r²SCAN's energies, in the same gap, has (+1/0) shallow, about 0.023 eV from its own band's edge by a hydrogen-like model.", "At a charge of +1, it has 3 Rh at 2.58 to 2.65 Å and 1 Bi at 2.83 Å, where Se had 3 Rh at 2.56 Å and 1 Bi at 2.76 Å.", "In HSE06 some of the charge is in a band at a charge of 0, so that state is left out.", "These further numbers aren't settled. A state at a charge of 0 isn't counted, since some of the charge is in a band. If it is counted, then by HSE06's own states, at +1 and 0, (+1/0) lies 0.12 eV below the conduction-band bottom. The energy of so spread an electron depends on the cell. At its one k-point, the perfect crystal's lowest empty level lies 0.13 eV above the conduction-band bottom, and the electron gains up to 0.13 eV by exchange with itself."]}, "run_times": {"this_property": ["Our DFT code, HSE06 single point with band energies (12 atoms, 54 k-points, bands at 4 k-points): 3.2 min on 16 vCPUs (Intel Xeon).", "Our DFT code, HSE06 single point (12 atoms, 54 k-points): 29 s on 16 vCPUs (Intel Xeon).", "Our DFT code, r²SCAN single point with band energies (12 atoms, 5×5×5 k-mesh, bands at 4 k-points): 16 s on 4 vCPUs (Intel Xeon).", "Our DFT code, r²SCAN DFPT Γ-point phonons, permittivity and Born charges with their ground state (12 atoms, 250 k-points, 360-point k-mesh for the field's response in a reduced basis): 33 min on 16 vCPUs (Intel Xeon).", "pydefect, finite-size charge corrections, 8 runs: 2 to 3 s each on 4 vCPUs (AMD EPYC), summing to 19 s.", "Its runs, timed or not, include those on the perfect crystal, and the semilocal search for the defect's structures."]}}